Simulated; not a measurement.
{"material": "Hf on AlGaSb₂(110)", "family": "semiconductors under one contact", "design": {"semiconductor": "AlGaSb2", "face": "(110)", "contact": "Hf"}, "name": "Hf on AlGaSb₂(110)", "semiconductor": "AlGaSb2", "semiconductor_face": "(110)", "contact": "Hf", "contact_structure": "hcp", "contact_space_group": "P6_3/mmc", "spin": "none, so any magnetic order is left out", "terminating_element": null, "segregated_element": null, "method": "Periodic cells of alternating semiconductor and contact, each with two interfaces and its own orientation of the contact, which takes the strain. The learned potential PET-MAD chose each cell's endings and arrangement. Our DFT code then relaxed all but the semiconductor's middle in r²SCAN (PAW, 480 eV). A barrier joins r²SCAN's Fermi level to the bulk's HSE06 band edges through the electrostatic potential in that middle, with spin–orbit coupling in the valence edge. It and the interface energy are means of the cell's two interfaces. The interface energy is against the bulk semiconductor and the strained contact, whose strain energy is the learned potential's, at the chemical potentials given, which are in the middle of any range that is left free, and against the pure element for any added atoms. That with no reservoir has each cell at the potentials that favour it least, of those that the two crystals allow with the difference between the two mixed elements held as given. A relaxation has settled once its forces are under 0.12 eV/Å and the next step promises under 0.03 eV, or once they are under 0.35 eV/Å and two steps have gained under 0.03 eV.", "check_against_measurements": {"summary": "The calculated electron barriers were compared with 84 published values, for cleanly laid metals and a few silicides on 16 semiconductors, and their difference between two semiconductors under one contact was 0.42 eV off (root mean square), or 0.38 eV without two partly finished cases. Diamond, SiC, GaN and ZnO were then set aside, as their barriers had been 0.6 to 1.2 eV off in separate checks of changing the contact, and on the other eleven it was 0.30 eV off, against 0.58 eV for predicting none, with barriers that were 0.16 eV too low on average, and nearly 0.4 eV on ZnS, ZnTe and CdTe. The difference between two contacts on one III–V crystal was worse than predicting none, and so was that between two nitrides or other such compounds on Si or Ge. On Ge, counting a later comparison, six of the seven contacts that were calculated under 0.35 eV measure 0.49 to 0.60. The ordered alloys, InAs, GaSb, AlSb, AlP, BP, BAs, BeTe, CdSe, the polar faces of CdS, compound contacts on any of these but Si and Ge, hole barriers, interface energies and the effect of changing the face are unchecked.", "properties": {"electron barrier": {"bar": "missed, with an error in a change of 0.42 eV, against a bar of 0.40 and 1.50 for predicting no change, once two partly finished cases are counted", "least_change_taken_as_resolved": "0.45 eV"}}, "failed": {"a barrier's change between two contacts on one III–V crystal": "an error in a change of 0.22 eV, against a bar of 0.40 and 0.17 for predicting no change", "a barrier's change between two nitrides or other such compounds on Si or Ge": "an error in a change of 0.36 eV, against a bar of 0.40 and 0.26 for predicting no change"}}, "notes": ["every interface is clean and at 0 K; the search lets the outer 3 to 4 Å of each crystal mix, which for a reactive metal can take up most or all of the contact, as that may be only 11 Å thick", "the search is short and can miss the lowest arrangement, and the barriers have no image lowering or band bending", "the k-mesh is shifted to leave out the zone's centre, so states at a band's very edge aren't sampled; a negative barrier means that the Fermi level lies in the band, and its size is rough", "VASP supplied the band edges' small steps from the k-mesh to the true extrema, and the spin–orbit shift", "the two mixed elements' chemical potentials differ as the energies of formation of AlSb and GaSb do, or as nearly as the contact allows", "AlGaSb₂ is an ordered crystal, which stands for the alloy with equal parts", "a parent compound's calculated gap is 0.2 to 0.4 eV too narrow, so this crystal's is probably narrower than the real alloy's"], "caution": "Some of these results are doubtful; see the notes after them.", "electron_barrier_eV": 0.35, "hole_barrier_eV": 0.5, "hse06_band_gap_eV": 0.85, "interface_energy_J_per_m2": 0.2, "interface_energy_with_no_reservoir_J_per_m2": 0.22, "values_are": "means over the cells", "cells_without_a_result": 0, "barrier_standard_error_eV": 0.09, "barrier_standard_error_is": "from the difference between a cell's two interfaces", "chemical_potentials_against_the_elements_eV": {"Al": -0.3, "Ga": -0.23, "Sb": -0.23, "Hf": 0.0}, "cells": [{"contact_face": "(10-11)", "contact_strains_percent": [0.7, -3.6], "area_angstrom2": 107.2, "formula": "Al24Ga29Hf71Sb54", "electron_barrier_eV": 0.31, "hole_barrier_eV": 0.54, "interface_energy_J_per_m2": 0.08, "rough_electron_barriers_at_the_semiconductors_upper_and_lower_faces_from_the_field_in_its_middle_eV": [0.25, 0.37], "k_mesh": [4, 2, 1], "largest_force_eV_per_angstrom": 0.058, "relaxation_settled": true, "thickest_mixed_layer_angstrom": 2.7, "contact_atoms": 71, "contact_atoms_over_3.6_angstrom_from_the_semiconductors": 35, "structure_from_the_learned_potential": {"lattice_angstrom": [[4.358, 6.152, 0.0], [-13.075, 6.152, 0.0], [-1.433, -2.654, 43.167]], "species": ["Hf", "Hf", "Hf", "Hf", "Hf", "Hf", "Hf", "Hf", "Hf", "Hf", "Hf", "Hf", "Ga", "Ga", "Hf", "Hf", "Hf", "Hf", "Hf", "Hf", "Hf", "Hf", "Hf", "Hf", "Ga", "Ga", "Hf", "Hf", "Ga", "Sb", "Sb", "Sb", "Sb", "Sb", "Sb", "Sb", "Al", "Al", "Al", "Al", "Sb", "Sb", "Ga", "Ga", "Ga", "Sb", "Sb", "Sb", "Ga", "Sb", "Al", "Sb", "Al", "Sb", "Al", "Sb", "Al", "Ga", "Sb", "Ga", "Sb", "Ga", "Sb", "Ga", "Sb", "Sb", "Al", "Sb", "Al", "Sb", "Al", "Sb", "Al", "Ga", "Sb", "Ga", "Sb", "Ga", "Sb", "Ga", "Sb", "Sb", "Al", "Sb", "Al", "Sb", "Al", "Sb", "Al", "Ga", "Sb", "Ga", "Sb", "Ga", "Sb", "Ga", "Sb", "Sb", "Al", "Al", "Sb", "Sb", "Sb", "Al", "Al", "Sb", "Ga", "Ga", "Sb", "Ga", "Ga", "Sb", "Sb", "Sb", "Al", "Sb", "Al", "Sb", "Sb", "Al", "Al", "Hf", "Sb", "Sb", "Ga", "Sb", "Sb", "Ga", "Ga", "Sb", "Hf", "Hf", "Hf", "Hf", "Hf", "Hf", "Hf", "Hf", "Hf", "Sb", "Hf", "Ga", "Hf", "Hf", "Hf", "Hf", "Hf", "Hf", "Hf", "Hf", "Hf", "Hf", "Hf", "Hf", "Hf", "Hf", "Hf", "Hf", "Hf", "Hf", "Hf", "Hf", "Hf", "Hf", "Hf", "Hf", "Hf", "Hf", "Hf", "Hf", "Hf", "Hf", "Hf", "Hf", "Hf", "Hf", "Hf", "Hf"], "cartesian_positions_angstrom": [[-5.448, 5.682, -17.168], [1.159, 2.692, -17.128], [0.426, 5.707, -17.118], [-6.104, 8.856, -16.959], [-11.236, 5.827, -16.864], [-4.612, 2.577, -16.839], [-2.487, 4.808, -16.788], [-3.194, 7.991, -16.681], [3.348, 4.926, -16.629], [-1.758, 1.783, -16.608], [-9.0, 7.995, -16.572], [-8.292, 4.883, -16.575], [-0.385, 3.903, -14.966], [-4.088, 6.021, -14.791], [-6.873, 6.895, -14.656], [-1.385, 6.791, -14.509], [-6.086, 3.902, -14.464], [-7.666, 10.028, -14.44], [-10.671, 9.304, -14.34], [0.154, 0.954, -14.319], [1.539, 6.098, -14.3], [-4.641, 8.993, -14.159], [-3.048, 3.272, -14.136], [-9.839, 6.108, -14.123], [-7.654, 5.081, -12.47], [3.294, 4.899, -12.38], [0.164, 3.704, -12.238], [-4.811, 6.099, -12.237], [-2.159, 5.2, -12.198], [-6.778, 8.258, -12.162], [-2.571, 8.141, -12.133], [-1.894, 1.544, -12.046], [-11.091, 7.578, -11.957], [-8.648, 4.744, -9.901], [-8.785, 10.794, -9.866], [-4.257, 4.597, -9.828], [-10.916, 9.204, -9.784], [-2.083, 3.011, -9.769], [-6.522, 9.389, -9.778], [-6.524, 3.148, -9.762], [-0.018, 4.773, -9.691], [-6.505, 7.726, -7.673], [-8.698, 6.199, -7.651], [-8.739, 12.267, -7.646], [-4.35, 6.13, -7.634], [-2.206, 7.709, -7.636], [-10.937, 7.662, -7.62], [-2.147, 1.519, -7.596], [-0.014, 6.267, -7.495], [-8.716, 4.62, -5.448], [-6.537, 9.228, -5.448], [-4.358, 4.62, -5.448], [-6.537, 3.076, -5.448], [-8.716, 10.772, -5.448], [2.179, 3.076, -5.448], [0.0, 4.62, -5.448], [-2.179, 3.076, -5.448], [-8.716, 6.152, -3.269], [-6.537, 7.684, -3.269], [-4.358, 6.152, -3.269], [-2.179, 7.684, -3.269], [4.358, 6.152, -3.269], [-10.896, 7.684, -3.269], [0.0, 6.152, -3.269], [-2.179, 1.532, -3.269], [-8.716, 4.62, -1.09], [-6.537, 9.228, -1.09], [-4.358, 4.62, -1.09], [-6.537, 3.076, -1.09], [-8.716, 10.772, -1.09], [2.179, 3.076, -1.09], [0.0, 4.62, -1.09], [-2.179, 3.076, -1.09], [-8.716, 6.152, 1.09], [-6.537, 7.684, 1.09], [-4.358, 6.152, 1.09], [-2.179, 7.684, 1.09], [4.358, 6.152, 1.09], [-10.896, 7.684, 1.09], [0.0, 6.152, 1.09], [-2.179, 1.532, 1.09], [-8.716, 4.62, 3.269], [-6.537, 9.228, 3.269], [-4.358, 4.62, 3.269], [-6.537, 3.076, 3.269], [-8.716, 10.772, 3.269], [2.179, 3.076, 3.269], [0.0, 4.62, 3.269], [-2.179, 3.076, 3.269], [-8.716, 6.152, 5.448], [-6.537, 7.684, 5.448], [-4.358, 6.152, 5.448], [-2.179, 7.684, 5.448], [4.358, 6.152, 5.448], [-10.896, 7.684, 5.448], [0.0, 6.152, 5.448], [-2.179, 1.532, 5.448], [-8.7, 4.584, 7.588], [-6.541, 9.25, 7.58], [2.154, 3.12, 7.582], [-4.341, 4.541, 7.604], [-8.731, 10.783, 7.619], [-0.034, 4.63, 7.644], [-2.18, 9.182, 7.661], [-2.168, 3.01, 7.702], [-6.474, 7.621, 9.67], [-8.702, 6.197, 9.67], [-0.007, 0.088, 9.736], [-10.871, 7.688, 9.723], [-4.353, 6.066, 9.756], [-0.016, 6.176, 9.816], [-2.223, 7.658, 9.896], [-2.215, 1.552, 10.004], [-8.586, 10.603, 11.672], [-6.341, 9.178, 11.769], [-0.005, 4.466, 11.852], [-10.851, 9.186, 11.891], [-8.704, 4.774, 11.884], [-4.509, 4.584, 11.986], [-2.352, 8.938, 12.243], [-2.28, 3.11, 12.27], [-6.716, 4.937, 14.065], [-6.162, 7.818, 14.081], [-0.84, 7.624, 14.193], [0.391, 5.119, 14.357], [-7.694, 11.238, 14.316], [-10.699, 8.6, 14.453], [-4.007, 5.547, 14.494], [-9.339, 5.319, 14.637], [-2.205, 3.212, 15.055], [-3.436, 8.476, 15.14], [-8.314, 7.395, 16.224], [-9.398, 10.327, 16.34], [-4.963, 3.531, 16.462], [-2.15, 5.833, 16.502], [0.663, 6.721, 16.561], [-11.18, 6.776, 16.547], [-6.178, 9.697, 16.51], [0.504, 3.572, 16.644], [-0.876, 0.936, 16.715], [-5.365, 6.588, 16.672], [-7.612, 4.605, 16.68], [-2.615, 2.723, 18.497], [-4.027, 8.688, 18.492], [-10.014, 8.687, 18.725], [-9.263, 5.67, 18.734], [2.29, 5.533, 18.867], [-3.58, 5.614, 18.941], [-1.133, 7.839, 18.908], [-7.829, 10.988, 18.956], [-6.989, 7.927, 19.022], [-0.6, 4.863, 19.095], [-6.346, 4.778, 19.178], [0.229, 1.815, 19.287], [1.486, 3.812, 21.284], [0.779, 6.861, 21.163], [-4.32, 3.758, 21.22], [-5.081, 6.859, 21.234], [-5.765, 9.937, 21.14], [-10.847, 6.817, 21.241], [-1.448, 2.964, 21.535], [-2.135, 6.04, 21.595], [-2.884, 9.037, 21.483], [-7.977, 6.03, 21.568], [-8.654, 9.086, 21.538], [3.687, 5.977, 21.581], [-0.132, 4.995, 23.708], [-0.867, 8.03, 23.627], [-5.947, 4.972, 23.656], [-6.667, 8.062, 23.701], [-7.362, 11.104, 23.703], [0.618, 1.907, 23.641], [-3.048, 4.122, 24.02], [-3.764, 7.166, 24.024], [-4.493, 10.277, 24.012], [-9.555, 7.234, 24.053], [2.799, 4.11, 24.043], [2.062, 7.213, 23.964]]}, "structure_relaxed_in_r2scan": {"lattice_angstrom": [[4.358, 6.152, 0.0], [-13.075, 6.152, 0.0], [-1.418, -2.66, 43.13]], "species": ["Hf", "Hf", "Hf", "Hf", "Hf", "Hf", "Hf", "Hf", "Hf", "Hf", "Hf", "Hf", "Ga", "Ga", "Hf", "Hf", "Hf", "Hf", "Hf", "Hf", "Hf", "Hf", "Hf", "Hf", "Ga", "Ga", "Hf", "Hf", "Ga", "Sb", "Sb", "Sb", "Sb", "Sb", "Sb", "Sb", "Al", "Al", "Al", "Al", "Sb", "Sb", "Ga", "Ga", "Ga", "Sb", "Sb", "Sb", "Ga", "Sb", "Al", "Sb", "Al", "Sb", "Al", "Sb", "Al", "Ga", "Sb", "Ga", "Sb", "Ga", "Sb", "Ga", "Sb", "Sb", "Al", "Sb", "Al", "Sb", "Al", "Sb", "Al", "Ga", "Sb", "Ga", "Sb", "Ga", "Sb", "Ga", "Sb", "Sb", "Al", "Sb", "Al", "Sb", "Al", "Sb", "Al", "Ga", "Sb", "Ga", "Sb", "Ga", "Sb", "Ga", "Sb", "Sb", "Al", "Al", "Sb", "Sb", "Sb", "Al", "Al", "Sb", "Ga", "Ga", "Sb", "Ga", "Ga", "Sb", "Sb", "Sb", "Al", "Sb", "Al", "Sb", "Sb", "Al", "Al", "Hf", "Sb", "Sb", "Ga", "Sb", "Sb", "Ga", "Ga", "Sb", "Hf", "Hf", "Hf", "Hf", "Hf", "Hf", "Hf", "Hf", "Hf", "Sb", "Hf", "Ga", "Hf", "Hf", "Hf", "Hf", "Hf", "Hf", "Hf", "Hf", "Hf", "Hf", "Hf", "Hf", "Hf", "Hf", "Hf", "Hf", "Hf", "Hf", "Hf", "Hf", "Hf", "Hf", "Hf", "Hf", "Hf", "Hf", "Hf", "Hf", "Hf", "Hf", "Hf", "Hf", "Hf", "Hf", "Hf", "Hf"], "cartesian_positions_angstrom": [[-5.463, 5.687, -17.177], [1.105, 2.729, -17.103], [0.408, 5.727, -17.104], [-6.143, 8.897, -16.953], [-11.276, 5.85, -16.897], [-4.662, 2.63, -16.874], [-2.51, 4.804, -16.808], [-3.245, 8.026, -16.748], [3.306, 4.939, -16.66], [-1.81, 1.788, -16.576], [-9.042, 8.015, -16.603], [-8.312, 4.937, -16.642], [-0.455, 3.935, -14.932], [-4.093, 6.089, -14.81], [-6.937, 6.916, -14.672], [-1.414, 6.926, -14.626], [-6.106, 3.988, -14.433], [-7.669, 10.035, -14.399], [-10.648, 9.319, -14.355], [0.078, 1.046, -14.335], [1.51, 6.09, -14.28], [-4.603, 8.984, -14.228], [-3.124, 3.322, -14.093], [-9.814, 6.077, -14.228], [-7.689, 5.28, -12.423], [3.31, 4.864, -12.387], [0.165, 3.613, -12.219], [-4.687, 6.04, -12.261], [-1.913, 5.353, -12.405], [-6.639, 8.281, -12.161], [-2.525, 8.22, -12.189], [-1.939, 1.536, -12.044], [-11.099, 7.486, -12.006], [-8.613, 4.763, -9.887], [-8.809, 10.748, -9.852], [-4.28, 4.584, -9.799], [-10.905, 9.096, -9.796], [-2.112, 3.012, -9.782], [-6.494, 9.42, -9.771], [-6.522, 3.127, -9.742], [0.005, 4.715, -9.701], [-6.502, 7.736, -7.665], [-8.678, 6.19, -7.642], [-8.756, 12.251, -7.648], [-4.37, 6.122, -7.629], [-2.215, 7.674, -7.617], [-10.933, 7.624, -7.598], [-2.16, 1.514, -7.6], [-0.016, 6.237, -7.512], [-8.716, 4.62, -5.448], [-6.537, 9.228, -5.448], [-4.358, 4.62, -5.448], [-6.537, 3.076, -5.448], [-8.716, 10.772, -5.448], [2.179, 3.076, -5.448], [0.0, 4.62, -5.448], [-2.179, 3.076, -5.448], [-8.716, 6.152, -3.269], [-6.537, 7.684, -3.269], [-4.358, 6.152, -3.269], [-2.179, 7.684, -3.269], [4.358, 6.152, -3.269], [-10.896, 7.684, -3.269], [0.0, 6.152, -3.269], [-2.179, 1.532, -3.269], [-8.716, 4.62, -1.09], [-6.537, 9.228, -1.09], [-4.358, 4.62, -1.09], [-6.537, 3.076, -1.09], [-8.716, 10.772, -1.09], [2.179, 3.076, -1.09], [0.0, 4.62, -1.09], [-2.179, 3.076, -1.09], [-8.716, 6.152, 1.09], [-6.537, 7.684, 1.09], [-4.358, 6.152, 1.09], [-2.179, 7.684, 1.09], [4.358, 6.152, 1.09], [-10.896, 7.684, 1.09], [0.0, 6.152, 1.09], [-2.179, 1.532, 1.09], [-8.716, 4.62, 3.269], [-6.537, 9.228, 3.269], [-4.358, 4.62, 3.269], [-6.537, 3.076, 3.269], [-8.716, 10.772, 3.269], [2.179, 3.076, 3.269], [0.0, 4.62, 3.269], [-2.179, 3.076, 3.269], [-8.716, 6.152, 5.448], [-6.537, 7.684, 5.448], [-4.358, 6.152, 5.448], [-2.179, 7.684, 5.448], [4.358, 6.152, 5.448], [-10.896, 7.684, 5.448], [0.0, 6.152, 5.448], [-2.179, 1.532, 5.448], [-8.699, 4.606, 7.587], [-6.534, 9.257, 7.584], [2.145, 3.13, 7.591], [-4.341, 4.547, 7.6], [-8.728, 10.794, 7.623], [-0.037, 4.653, 7.653], [-2.185, 9.186, 7.67], [-2.166, 3.014, 7.707], [-6.465, 7.599, 9.642], [-8.714, 6.219, 9.667], [0.009, 0.085, 9.758], [-10.875, 7.706, 9.722], [-4.342, 6.043, 9.77], [-0.021, 6.171, 9.853], [-2.229, 7.658, 9.899], [-2.209, 1.542, 10.008], [-8.553, 10.552, 11.663], [-6.3, 9.141, 11.749], [-0.013, 4.473, 11.899], [-10.852, 9.191, 11.906], [-8.709, 4.779, 11.845], [-4.531, 4.551, 11.992], [-2.433, 8.906, 12.268], [-2.29, 3.094, 12.282], [-6.73, 4.928, 14.06], [-6.154, 7.81, 14.074], [-0.796, 7.582, 14.223], [0.353, 5.052, 14.431], [-7.736, 11.316, 14.273], [-10.665, 8.627, 14.478], [-3.988, 5.552, 14.471], [-9.373, 5.369, 14.512], [-2.217, 3.202, 15.107], [-3.402, 8.426, 15.08], [-8.3, 7.335, 16.205], [-9.358, 10.327, 16.349], [-4.981, 3.507, 16.458], [-2.128, 5.834, 16.525], [0.686, 6.729, 16.574], [-11.165, 6.77, 16.532], [-6.11, 9.702, 16.423], [0.55, 3.529, 16.689], [-0.849, 0.929, 16.759], [-5.391, 6.55, 16.674], [-7.624, 4.571, 16.636], [-2.618, 2.703, 18.564], [-4.006, 8.663, 18.447], [-10.03, 8.69, 18.73], [-9.234, 5.669, 18.708], [2.297, 5.511, 18.877], [-3.593, 5.586, 18.915], [-1.143, 7.847, 18.972], [-7.804, 11.008, 18.933], [-6.989, 7.966, 18.988], [-0.605, 4.849, 19.132], [-6.348, 4.761, 19.166], [0.238, 1.852, 19.329], [1.468, 3.832, 21.288], [0.781, 6.873, 21.134], [-4.333, 3.769, 21.216], [-5.098, 6.872, 21.167], [-5.767, 9.952, 21.116], [-10.859, 6.816, 21.236], [-1.445, 2.982, 21.564], [-2.144, 6.038, 21.595], [-2.884, 9.051, 21.464], [-7.969, 6.063, 21.539], [-8.636, 9.116, 21.521], [3.693, 5.993, 21.582], [-0.134, 5.006, 23.7], [-0.88, 8.047, 23.588], [-5.983, 4.988, 23.588], [-6.675, 8.072, 23.646], [-7.366, 11.129, 23.686], [0.604, 1.91, 23.622], [-3.059, 4.14, 24.01], [-3.772, 7.179, 23.979], [-4.485, 10.313, 24.005], [-9.554, 7.252, 24.026], [2.794, 4.119, 24.019], [2.03, 7.221, 23.914]]}}, {"contact_face": "(0001)", "contact_strains_percent": [4.9, -3.8], "area_angstrom2": 107.2, "formula": "Al24Ga27Hf79Sb52", "electron_barrier_eV": 0.24, "hole_barrier_eV": 0.61, "interface_energy_J_per_m2": 0.28, "k_mesh": [4, 2, 1], "largest_force_eV_per_angstrom": 0.082, "relaxation_settled": true, "thickest_mixed_layer_angstrom": 2.6, "contact_atoms": 79, "contact_atoms_over_3.6_angstrom_from_the_semiconductors": 48, "structure_from_the_learned_potential": {"lattice_angstrom": [[0.0, 6.152, 0.0], [-17.433, 0.0, 0.0], [0.477, 2.611, 43.827]], "species": ["Hf", "Hf", "Hf", "Hf", "Hf", "Hf", "Hf", "Hf", "Hf", "Hf", "Hf", "Hf", "Ga", "Hf", "Hf", "Hf", "Hf", "Hf", "Hf", "Hf", "Hf", "Hf", "Hf", "Hf", "Ga", "Sb", "Ga", "Ga", "Sb", "Ga", "Sb", "Sb", "Hf", "Sb", "Sb", "Al", "Sb", "Al", "Sb", "Al", "Sb", "Al", "Sb", "Ga", "Sb", "Ga", "Sb", "Ga", "Sb", "Ga", "Sb", "Al", "Sb", "Al", "Sb", "Al", "Sb", "Al", "Ga", "Sb", "Ga", "Sb", "Ga", "Sb", "Ga", "Sb", "Sb", "Al", "Sb", "Al", "Sb", "Al", "Sb", "Al", "Ga", "Sb", "Ga", "Sb", "Ga", "Sb", "Ga", "Sb", "Sb", "Al", "Sb", "Al", "Sb", "Al", "Sb", "Al", "Ga", "Sb", "Ga", "Sb", "Ga", "Sb", "Ga", "Sb", "Sb", "Al", "Sb", "Sb", "Al", "Al", "Sb", "Al", "Ga", "Ga", "Sb", "Sb", "Ga", "Sb", "Ga", "Sb", "Al", "Al", "Sb", "Sb", "Sb", "Sb", "Al", "Al", "Hf", "Hf", "Sb", "Hf", "Hf", "Hf", "Sb", "Hf", "Hf", "Sb", "Ga", "Ga", "Hf", "Hf", "Hf", "Hf", "Hf", "Hf", "Hf", "Hf", "Hf", "Hf", "Hf", "Hf", "Hf", "Hf", "Hf", "Hf", "Hf", "Hf", "Hf", "Hf", "Hf", "Hf", "Hf", "Hf", "Hf", "Hf", "Hf", "Hf", "Hf", "Hf", "Hf", "Hf", "Hf", "Hf", "Hf", "Hf", "Hf", "Hf", "Hf", "Hf", "Hf", "Hf", "Hf", "Hf", "Hf", "Hf", "Hf", "Hf"], "cartesian_positions_angstrom": [[-4.591, 1.711, -17.023], [-4.576, 4.812, -17.003], [-10.284, 4.781, -17.009], [-1.617, 3.247, -16.947], [-13.19, 0.13, -16.961], [-7.496, 3.236, -16.975], [-10.313, 1.713, -16.975], [-1.587, 0.171, -16.916], [-7.448, 0.184, -16.957], [-13.168, 3.218, -16.916], [-16.146, 4.78, -16.852], [-16.102, 1.72, -16.816], [-8.355, 4.781, -14.719], [-5.634, 3.265, -14.58], [-2.888, 1.726, -14.568], [-11.261, 0.162, -14.546], [-2.888, 4.731, -14.481], [-14.226, 4.727, -14.478], [-14.078, 1.623, -14.448], [-5.62, 0.188, -14.461], [-11.264, 3.311, -14.444], [-17.246, 0.17, -14.372], [-17.422, 3.267, -14.372], [-8.558, 1.685, -14.36], [-9.573, 5.17, -12.524], [-15.417, 2.996, -12.306], [-12.528, 5.322, -12.256], [-3.852, 6.148, -12.214], [-15.304, 0.026, -12.15], [-1.239, 4.903, -12.146], [-6.59, 1.763, -12.147], [-10.866, 1.658, -12.092], [-3.933, 3.138, -12.052], [-1.367, 1.569, -12.026], [-8.748, 4.62, -9.987], [-6.538, 3.138, -9.888], [-4.341, 4.759, -9.759], [-2.087, 3.036, -9.752], [-12.909, 4.569, -9.718], [-10.809, 2.952, -9.717], [-0.082, 4.694, -9.67], [-15.263, 3.304, -9.677], [-6.574, 1.584, -7.696], [-8.695, 6.098, -7.694], [-15.244, 1.544, -7.669], [-13.05, 0.023, -7.603], [-2.22, 1.536, -7.59], [-0.034, 0.076, -7.557], [-10.844, 1.47, -7.567], [-4.4, 0.084, -7.525], [-13.075, 4.62, -5.448], [-15.254, 3.076, -5.448], [-8.716, 4.62, -5.448], [-10.896, 3.076, -5.448], [-4.358, 4.62, -5.448], [-6.537, 3.076, -5.448], [0.0, 4.62, -5.448], [-2.179, 3.076, -5.448], [-13.075, 0.0, -3.269], [-15.254, 1.532, -3.269], [-8.716, 0.0, -3.269], [-10.896, 1.532, -3.269], [-4.358, 0.0, -3.269], [-6.537, 1.532, -3.269], [0.0, 0.0, -3.269], [-2.179, 1.532, -3.269], [-13.075, 4.62, -1.09], [-15.254, 3.076, -1.09], [-8.716, 4.62, -1.09], [-10.896, 3.076, -1.09], [-4.358, 4.62, -1.09], [-6.537, 3.076, -1.09], [0.0, 4.62, -1.09], [-2.179, 3.076, -1.09], [-13.075, 0.0, 1.09], [-15.254, 1.532, 1.09], [-8.716, 0.0, 1.09], [-10.896, 1.532, 1.09], [-4.358, 0.0, 1.09], [-6.537, 1.532, 1.09], [0.0, 0.0, 1.09], [-2.179, 1.532, 1.09], [-13.075, 4.62, 3.269], [-15.254, 3.076, 3.269], [-8.716, 4.62, 3.269], [-10.896, 3.076, 3.269], [-4.358, 4.62, 3.269], [-6.537, 3.076, 3.269], [0.0, 4.62, 3.269], [-2.179, 3.076, 3.269], [-13.075, 0.0, 5.448], [-15.254, 1.532, 5.448], [-8.716, 0.0, 5.448], [-10.896, 1.532, 5.448], [-4.358, 0.0, 5.448], [-6.537, 1.532, 5.448], [0.0, 0.0, 5.448], [-2.179, 1.532, 5.448], [-13.066, 4.565, 7.576], [-15.289, 3.096, 7.58], [-4.387, 4.55, 7.583], [-0.015, 4.619, 7.627], [-10.836, 3.093, 7.615], [-2.182, 3.057, 7.626], [-8.691, 4.656, 7.672], [-6.572, 3.021, 7.687], [-13.088, 0.153, 9.534], [-4.407, 6.097, 9.709], [-2.192, 1.4, 9.747], [-15.256, 1.611, 9.786], [-17.379, 6.109, 9.829], [-10.886, 1.572, 9.821], [-8.654, 6.158, 9.904], [-6.507, 1.552, 9.972], [-2.316, 2.88, 11.896], [-11.138, 3.248, 11.907], [-13.086, 5.178, 11.919], [-4.428, 4.609, 11.926], [-0.106, 4.421, 11.976], [-8.746, 4.398, 11.969], [-15.051, 2.979, 12.071], [-6.469, 2.762, 12.448], [-10.771, 5.525, 14.042], [-14.005, 1.047, 14.199], [-1.996, 1.317, 14.253], [-2.361, 4.454, 14.276], [-5.202, 0.011, 14.253], [-16.644, 2.758, 14.4], [-8.017, 1.025, 14.303], [-16.712, 5.835, 14.405], [-13.901, 4.174, 14.467], [-11.342, 2.38, 14.485], [-4.915, 3.0, 14.593], [-7.996, 4.376, 14.615], [-12.679, 5.852, 16.712], [-3.989, 1.324, 16.686], [-9.938, 4.215, 16.697], [-15.629, 1.238, 16.812], [-6.944, 2.687, 16.71], [-1.145, 2.854, 16.799], [-9.805, 1.091, 16.745], [-1.134, 5.882, 16.826], [-4.05, 4.448, 16.815], [-15.687, 4.334, 16.898], [-6.862, 5.813, 16.823], [-12.885, 2.774, 16.968], [-2.219, 4.341, 19.339], [-2.249, 1.273, 19.255], [-5.117, 5.904, 19.328], [-8.066, 4.283, 19.216], [-5.166, 2.812, 19.246], [-8.048, 1.218, 19.236], [-10.982, 5.8, 19.285], [-13.888, 4.327, 19.399], [-10.938, 2.72, 19.264], [-13.894, 1.214, 19.372], [-16.79, 5.868, 19.393], [-16.781, 2.782, 19.37], [-4.05, 4.332, 21.821], [-4.042, 1.267, 21.805], [-6.964, 5.845, 21.789], [-9.853, 4.294, 21.787], [-6.956, 2.773, 21.783], [-9.854, 1.217, 21.797], [-12.763, 5.847, 21.845], [-15.685, 4.318, 21.894], [-12.76, 2.767, 21.85], [-15.677, 1.246, 21.885], [-1.15, 5.872, 21.864], [-1.143, 2.789, 21.862], [-2.237, 4.322, 24.354], [-2.239, 1.253, 24.355], [-5.167, 5.868, 24.305], [-8.046, 4.314, 24.303], [-5.166, 2.793, 24.3], [-8.04, 1.241, 24.33], [-10.956, 5.846, 24.316], [-13.861, 4.306, 24.38], [-10.951, 2.769, 24.305], [-13.863, 1.226, 24.377], [-16.755, 5.855, 24.408], [-16.759, 2.785, 24.405]]}, "structure_relaxed_in_r2scan": {"lattice_angstrom": [[0.0, 6.152, 0.0], [-17.433, 0.0, 0.0], [0.466, 2.58, 43.88]], "species": ["Hf", "Hf", "Hf", "Hf", "Hf", "Hf", "Hf", "Hf", "Hf", "Hf", "Hf", "Hf", "Ga", "Hf", "Hf", "Hf", "Hf", "Hf", "Hf", "Hf", "Hf", "Hf", "Hf", "Hf", "Ga", "Sb", "Ga", "Ga", "Sb", "Ga", "Sb", "Sb", "Hf", "Sb", "Sb", "Al", "Sb", "Al", "Sb", "Al", "Sb", "Al", "Sb", "Ga", "Sb", "Ga", "Sb", "Ga", "Sb", "Ga", "Sb", "Al", "Sb", "Al", "Sb", "Al", "Sb", "Al", "Ga", "Sb", "Ga", "Sb", "Ga", "Sb", "Ga", "Sb", "Sb", "Al", "Sb", "Al", "Sb", "Al", "Sb", "Al", "Ga", "Sb", "Ga", "Sb", "Ga", "Sb", "Ga", "Sb", "Sb", "Al", "Sb", "Al", "Sb", "Al", "Sb", "Al", "Ga", "Sb", "Ga", "Sb", "Ga", "Sb", "Ga", "Sb", "Sb", "Al", "Sb", "Sb", "Al", "Al", "Sb", "Al", "Ga", "Ga", "Sb", "Sb", "Ga", "Sb", "Ga", "Sb", "Al", "Al", "Sb", "Sb", "Sb", "Sb", "Al", "Al", "Hf", "Hf", "Sb", "Hf", "Hf", "Hf", "Sb", "Hf", "Hf", "Sb", "Ga", "Ga", "Hf", "Hf", "Hf", "Hf", "Hf", "Hf", "Hf", "Hf", "Hf", "Hf", "Hf", "Hf", "Hf", "Hf", "Hf", "Hf", "Hf", "Hf", "Hf", "Hf", "Hf", "Hf", "Hf", "Hf", "Hf", "Hf", "Hf", "Hf", "Hf", "Hf", "Hf", "Hf", "Hf", "Hf", "Hf", "Hf", "Hf", "Hf", "Hf", "Hf", "Hf", "Hf", "Hf", "Hf", "Hf", "Hf", "Hf", "Hf"], "cartesian_positions_angstrom": [[-4.589, 1.726, -17.037], [-4.585, 4.841, -17.023], [-10.321, 4.797, -16.967], [-1.658, 3.241, -16.947], [-13.217, 0.139, -16.969], [-7.539, 3.249, -16.97], [-10.382, 1.705, -17.006], [-1.624, 0.17, -16.911], [-7.425, 0.192, -16.923], [-13.222, 3.223, -16.953], [-16.202, 4.793, -16.878], [-16.146, 1.723, -16.85], [-8.366, 4.81, -14.679], [-5.67, 3.294, -14.61], [-2.859, 1.704, -14.558], [-11.277, 0.168, -14.522], [-2.877, 4.718, -14.484], [-14.229, 4.742, -14.544], [-14.171, 1.642, -14.53], [-5.598, 0.177, -14.486], [-11.299, 3.312, -14.475], [-17.306, 0.172, -14.433], [-17.42, 3.27, -14.455], [-8.564, 1.705, -14.417], [-9.686, 5.066, -12.483], [-15.426, 3.041, -12.298], [-12.512, 5.077, -12.306], [-3.876, 6.112, -12.244], [-15.349, 0.049, -12.149], [-1.217, 4.914, -12.181], [-6.584, 1.734, -12.153], [-10.554, 1.752, -12.117], [-3.985, 3.125, -12.041], [-1.374, 1.608, -11.992], [-8.731, 4.65, -9.97], [-6.541, 3.143, -9.896], [-4.366, 4.769, -9.76], [-2.113, 3.059, -9.711], [-12.88, 4.539, -9.72], [-10.752, 2.942, -9.711], [-0.098, 4.692, -9.648], [-15.255, 3.325, -9.657], [-6.578, 1.586, -7.688], [-8.694, 6.103, -7.685], [-15.231, 1.539, -7.665], [-13.034, 0.01, -7.625], [-2.227, 1.523, -7.578], [-0.025, 0.085, -7.552], [-10.843, 1.464, -7.554], [-4.412, 0.08, -7.518], [-13.075, 4.62, -5.448], [-15.254, 3.076, -5.448], [-8.716, 4.62, -5.448], [-10.896, 3.076, -5.448], [-4.358, 4.62, -5.448], [-6.537, 3.076, -5.448], [0.0, 4.62, -5.448], [-2.179, 3.076, -5.448], [-13.075, 0.0, -3.269], [-15.254, 1.532, -3.269], [-8.716, 0.0, -3.269], [-10.896, 1.532, -3.269], [-4.358, 0.0, -3.269], [-6.537, 1.532, -3.269], [0.0, 0.0, -3.269], [-2.179, 1.532, -3.269], [-13.075, 4.62, -1.09], [-15.254, 3.076, -1.09], [-8.716, 4.62, -1.09], [-10.896, 3.076, -1.09], [-4.358, 4.62, -1.09], [-6.537, 3.076, -1.09], [0.0, 4.62, -1.09], [-2.179, 3.076, -1.09], [-13.075, 0.0, 1.09], [-15.254, 1.532, 1.09], [-8.716, 0.0, 1.09], [-10.896, 1.532, 1.09], [-4.358, 0.0, 1.09], [-6.537, 1.532, 1.09], [0.0, 0.0, 1.09], [-2.179, 1.532, 1.09], [-13.075, 4.62, 3.269], [-15.254, 3.076, 3.269], [-8.716, 4.62, 3.269], [-10.896, 3.076, 3.269], [-4.358, 4.62, 3.269], [-6.537, 3.076, 3.269], [0.0, 4.62, 3.269], [-2.179, 3.076, 3.269], [-13.075, 0.0, 5.448], [-15.254, 1.532, 5.448], [-8.716, 0.0, 5.448], [-10.896, 1.532, 5.448], [-4.358, 0.0, 5.448], [-6.537, 1.532, 5.448], [0.0, 0.0, 5.448], [-2.179, 1.532, 5.448], [-13.054, 4.594, 7.592], [-15.276, 3.112, 7.584], [-4.369, 4.567, 7.567], [0.0, 4.648, 7.632], [-10.832, 3.1, 7.626], [-2.158, 3.074, 7.624], [-8.7, 4.692, 7.677], [-6.569, 3.069, 7.663], [-13.08, 0.167, 9.578], [-4.393, 6.113, 9.688], [-2.194, 1.423, 9.733], [-15.257, 1.618, 9.774], [-17.386, 6.136, 9.855], [-10.871, 1.595, 9.841], [-8.623, 6.204, 9.923], [-6.472, 1.586, 9.91], [-2.4, 2.893, 11.886], [-11.037, 3.367, 11.851], [-13.094, 5.158, 11.94], [-4.459, 4.684, 11.912], [-0.125, 4.368, 11.94], [-8.6, 4.381, 11.927], [-15.092, 2.973, 12.075], [-6.34, 2.648, 12.431], [-10.791, 5.511, 14.044], [-13.949, 1.027, 14.28], [-2.078, 1.338, 14.235], [-2.342, 4.497, 14.272], [-5.13, 0.109, 14.256], [-16.683, 2.758, 14.429], [-8.003, 1.111, 14.324], [-16.765, 5.853, 14.404], [-13.932, 4.146, 14.494], [-11.315, 2.441, 14.388], [-4.872, 3.02, 14.614], [-8.069, 4.394, 14.623], [-12.803, 5.752, 16.792], [-3.98, 1.302, 16.747], [-10.039, 4.162, 16.735], [-15.676, 1.2, 16.814], [-6.9, 2.676, 16.721], [-1.14, 2.817, 16.81], [-9.951, 1.029, 16.738], [-1.122, 5.848, 16.824], [-4.036, 4.448, 16.858], [-15.727, 4.331, 16.898], [-6.85, 5.814, 16.812], [-12.92, 2.674, 16.915], [-2.171, 4.319, 19.326], [-2.25, 1.253, 19.284], [-5.118, 5.925, 19.319], [-8.024, 4.277, 19.172], [-5.141, 2.804, 19.246], [-8.083, 1.214, 19.199], [-10.951, 5.757, 19.261], [-13.871, 4.262, 19.395], [-10.962, 2.666, 19.244], [-13.884, 1.161, 19.376], [-16.767, 5.849, 19.406], [-16.75, 2.75, 19.385], [-4.098, 4.323, 21.823], [-4.106, 1.254, 21.83], [-7.04, 5.822, 21.816], [-9.884, 4.26, 21.807], [-7.03, 2.751, 21.801], [-9.902, 1.187, 21.83], [-12.795, 5.812, 21.877], [-15.72, 4.299, 21.912], [-12.799, 2.732, 21.868], [-15.713, 1.224, 21.902], [-1.203, 5.854, 21.886], [-1.188, 2.769, 21.875], [-2.226, 4.3, 24.368], [-2.218, 1.233, 24.382], [-5.159, 5.857, 24.32], [-8.028, 4.289, 24.344], [-5.166, 2.779, 24.314], [-8.038, 1.229, 24.374], [-10.93, 5.826, 24.338], [-13.842, 4.276, 24.382], [-10.938, 2.738, 24.322], [-13.849, 1.2, 24.382], [-16.743, 5.834, 24.409], [-16.75, 2.761, 24.416]]}}, {"contact_face": "(10-11)", "contact_strains_percent": [3.6, -6.3], "area_angstrom2": 107.2, "formula": "Al24Ga29Hf74Sb53", "electron_barrier_eV": 0.31, "hole_barrier_eV": 0.54, "interface_energy_J_per_m2": 0.23, "rough_electron_barriers_at_the_semiconductors_upper_and_lower_faces_from_the_field_in_its_middle_eV": [0.21, 0.4], "k_mesh": [4, 2, 1], "largest_force_eV_per_angstrom": 0.062, "relaxation_settled": true, "thickest_mixed_layer_angstrom": 2.4, "contact_atoms": 74, "contact_atoms_over_3.6_angstrom_from_the_semiconductors": 42, "structure_from_the_learned_potential": {"lattice_angstrom": [[0.0, 6.152, 0.0], [-17.433, 0.0, 0.0], [-3.017, -2.175, 43.227]], "species": ["Hf", "Hf", "Hf", "Hf", "Hf", "Hf", "Hf", "Hf", "Hf", "Hf", "Hf", "Hf", "Hf", "Hf", "Hf", "Hf", "Hf", "Hf", "Hf", "Hf", "Hf", "Sb", "Hf", "Hf", "Ga", "Sb", "Sb", "Ga", "Ga", "Ga", "Hf", "Hf", "Sb", "Hf", "Sb", "Al", "Al", "Sb", "Sb", "Al", "Sb", "Al", "Ga", "Sb", "Ga", "Sb", "Sb", "Sb", "Ga", "Ga", "Sb", "Al", "Sb", "Al", "Sb", "Al", "Sb", "Al", "Ga", "Sb", "Ga", "Sb", "Ga", "Sb", "Ga", "Sb", "Sb", "Al", "Sb", "Al", "Sb", "Al", "Sb", "Al", "Ga", "Sb", "Ga", "Sb", "Ga", "Sb", "Ga", "Sb", "Sb", "Al", "Sb", "Al", "Sb", "Al", "Sb", "Al", "Ga", "Sb", "Ga", "Sb", "Ga", "Sb", "Ga", "Sb", "Sb", "Al", "Sb", "Al", "Sb", "Sb", "Al", "Al", "Ga", "Ga", "Sb", "Sb", "Ga", "Sb", "Sb", "Ga", "Al", "Sb", "Sb", "Al", "Sb", "Al", "Sb", "Al", "Sb", "Hf", "Sb", "Sb", "Ga", "Ga", "Sb", "Ga", "Ga", "Ga", "Hf", "Hf", "Hf", "Hf", "Hf", "Sb", "Hf", "Hf", "Hf", "Hf", "Hf", "Hf", "Hf", "Hf", "Hf", "Hf", "Hf", "Hf", "Hf", "Hf", "Hf", "Hf", "Hf", "Hf", "Hf", "Hf", "Hf", "Hf", "Hf", "Hf", "Hf", "Hf", "Hf", "Hf", "Hf", "Hf", "Hf", "Hf", "Hf", "Hf", "Hf", "Hf", "Hf", "Hf", "Hf", "Hf", "Hf", "Hf"], "cartesian_positions_angstrom": [[-12.607, 0.811, -17.053], [-15.55, 6.028, -17.061], [-0.98, 5.06, -17.041], [-6.789, 2.861, -16.971], [-3.854, 3.954, -16.979], [-9.718, 1.841, -16.865], [-14.81, 3.015, -16.747], [-3.208, 0.915, -16.719], [-0.327, 2.058, -16.738], [-6.055, 6.054, -16.653], [-9.034, 5.009, -16.625], [-11.854, 3.959, -16.626], [-13.738, 5.242, -14.641], [-4.949, 2.182, -14.588], [-7.827, 0.967, -14.525], [-16.708, 4.252, -14.556], [-2.134, 3.426, -14.471], [-10.794, 0.217, -14.435], [-13.031, 2.175, -14.36], [-15.932, 1.195, -14.35], [-1.457, 0.313, -14.298], [-7.145, 4.119, -14.17], [-9.976, 3.359, -14.125], [-4.412, 5.366, -14.137], [-11.945, 4.64, -12.562], [-14.92, 3.268, -12.462], [-3.258, 1.574, -12.282], [-9.047, 6.008, -12.211], [-16.951, 6.026, -12.16], [-6.757, 1.672, -12.128], [-0.392, 2.512, -12.015], [-14.134, 0.358, -11.925], [-11.442, 1.736, -11.862], [-2.148, 4.982, -11.794], [-4.445, 4.648, -9.987], [-6.544, 2.972, -9.984], [-2.414, 2.84, -9.89], [-8.667, 4.68, -9.874], [-17.36, 4.678, -9.84], [-15.129, 3.07, -9.784], [-13.077, 4.803, -9.721], [-10.893, 3.237, -9.71], [-4.417, 6.082, -7.695], [-6.522, 1.584, -7.676], [-8.664, 6.166, -7.641], [-15.248, 1.519, -7.629], [-2.23, 1.495, -7.627], [-10.836, 1.579, -7.623], [-0.023, 6.177, -7.577], [-13.01, 0.094, -7.52], [-13.075, 4.62, -5.448], [-15.254, 3.076, -5.448], [-8.716, 4.62, -5.448], [-10.896, 3.076, -5.448], [-4.358, 4.62, -5.448], [-6.537, 3.076, -5.448], [0.0, 4.62, -5.448], [-2.179, 3.076, -5.448], [-13.075, 0.0, -3.269], [-15.254, 1.532, -3.269], [-8.716, 0.0, -3.269], [-10.896, 1.532, -3.269], [-4.358, 0.0, -3.269], [-6.537, 1.532, -3.269], [0.0, 0.0, -3.269], [-2.179, 1.532, -3.269], [-13.075, 4.62, -1.09], [-15.254, 3.076, -1.09], [-8.716, 4.62, -1.09], [-10.896, 3.076, -1.09], [-4.358, 4.62, -1.09], [-6.537, 3.076, -1.09], [0.0, 4.62, -1.09], [-2.179, 3.076, -1.09], [-13.075, 0.0, 1.09], [-15.254, 1.532, 1.09], [-8.716, 0.0, 1.09], [-10.896, 1.532, 1.09], [-4.358, 0.0, 1.09], [-6.537, 1.532, 1.09], [0.0, 0.0, 1.09], [-2.179, 1.532, 1.09], [-13.075, 4.62, 3.269], [-15.254, 3.076, 3.269], [-8.716, 4.62, 3.269], [-10.896, 3.076, 3.269], [-4.358, 4.62, 3.269], [-6.537, 3.076, 3.269], [0.0, 4.62, 3.269], [-2.179, 3.076, 3.269], [-13.075, 0.0, 5.448], [-15.254, 1.532, 5.448], [-8.716, 0.0, 5.448], [-10.896, 1.532, 5.448], [-4.358, 0.0, 5.448], [-6.537, 1.532, 5.448], [0.0, 0.0, 5.448], [-2.179, 1.532, 5.448], [-13.079, 4.583, 7.57], [-10.865, 3.113, 7.574], [-0.039, 4.595, 7.608], [-15.278, 3.085, 7.603], [-8.671, 4.61, 7.646], [-4.375, 4.615, 7.655], [-2.225, 3.057, 7.647], [-6.514, 3.015, 7.68], [-13.046, 0.031, 9.656], [-0.069, 0.079, 9.688], [-10.91, 1.559, 9.72], [-15.266, 1.488, 9.741], [-8.756, 0.041, 9.795], [-2.23, 1.57, 9.886], [-6.493, 1.466, 9.908], [-4.306, 6.03, 9.923], [-15.276, 3.193, 11.762], [-0.03, 4.712, 11.822], [-13.062, 4.638, 11.822], [-10.947, 2.993, 11.94], [-8.83, 4.637, 11.95], [-6.631, 3.138, 11.991], [-4.258, 4.461, 12.141], [-1.98, 2.898, 12.222], [-11.728, 1.371, 13.993], [-14.368, 6.091, 14.027], [-3.781, 0.302, 14.24], [-7.517, 2.152, 14.308], [-17.369, 5.65, 14.295], [-0.835, 1.982, 14.339], [-15.272, 2.793, 14.431], [-9.287, 4.973, 14.595], [-12.307, 4.062, 14.677], [-6.476, 5.656, 14.944], [-5.25, 1.888, 16.351], [-11.213, 5.892, 16.391], [-16.329, 0.777, 16.45], [-17.138, 3.816, 16.478], [-10.51, 2.866, 16.511], [-2.524, 3.006, 16.459], [-1.823, 6.133, 16.539], [-13.447, 1.82, 16.581], [-8.354, 0.711, 16.578], [-14.145, 4.837, 16.603], [-7.582, 3.886, 16.765], [-4.687, 4.995, 16.864], [-3.593, 1.099, 18.795], [-12.298, 4.044, 18.852], [-6.525, 0.108, 18.84], [-9.435, 5.12, 18.894], [-15.229, 3.066, 18.868], [-0.633, 2.092, 18.854], [-11.611, 1.099, 19.052], [-17.36, 5.319, 19.07], [-5.831, 3.199, 19.174], [-8.774, 2.155, 19.172], [-2.801, 4.307, 19.165], [-14.494, 0.135, 19.194], [-10.532, 3.325, 21.38], [-7.636, 4.379, 21.317], [-13.395, 2.279, 21.325], [-16.31, 1.292, 21.333], [-1.781, 0.311, 21.282], [-4.708, 5.434, 21.253], [-9.827, 0.338, 21.644], [-6.92, 1.371, 21.637], [-12.684, 5.45, 21.616], [-15.586, 4.447, 21.618], [-1.05, 3.462, 21.582], [-3.98, 2.427, 21.589], [-11.62, 1.499, 23.841], [-8.714, 2.542, 23.804], [-14.501, 0.48, 23.796], [0.006, 5.636, 23.735], [-2.91, 4.655, 23.713], [-5.814, 3.609, 23.716], [-10.906, 4.66, 24.132], [-8.012, 5.699, 24.089], [-13.776, 3.629, 24.068], [-16.697, 2.632, 24.077], [-2.183, 1.645, 24.037], [-5.095, 0.6, 24.036]]}, "structure_relaxed_in_r2scan": {"lattice_angstrom": [[0.0, 6.152, 0.0], [-17.433, 0.0, 0.0], [-3.034, -2.085, 43.268]], "species": ["Hf", "Hf", "Hf", "Hf", "Hf", "Hf", "Hf", "Hf", "Hf", "Hf", "Hf", "Hf", "Hf", "Hf", "Hf", "Hf", "Hf", "Hf", "Hf", "Hf", "Hf", "Sb", "Hf", "Hf", "Ga", "Sb", "Sb", "Ga", "Ga", "Ga", "Hf", "Hf", "Sb", "Hf", "Sb", "Al", "Al", "Sb", "Sb", "Al", "Sb", "Al", "Ga", "Sb", "Ga", "Sb", "Sb", "Sb", "Ga", "Ga", "Sb", "Al", "Sb", "Al", "Sb", "Al", "Sb", "Al", "Ga", "Sb", "Ga", "Sb", "Ga", "Sb", "Ga", "Sb", "Sb", "Al", "Sb", "Al", "Sb", "Al", "Sb", "Al", "Ga", "Sb", "Ga", "Sb", "Ga", "Sb", "Ga", "Sb", "Sb", "Al", "Sb", "Al", "Sb", "Al", "Sb", "Al", "Ga", "Sb", "Ga", "Sb", "Ga", "Sb", "Ga", "Sb", "Sb", "Al", "Sb", "Al", "Sb", "Sb", "Al", "Al", "Ga", "Ga", "Sb", "Sb", "Ga", "Sb", "Sb", "Ga", "Al", "Sb", "Sb", "Al", "Sb", "Al", "Sb", "Al", "Sb", "Hf", "Sb", "Sb", "Ga", "Ga", "Sb", "Ga", "Ga", "Ga", "Hf", "Hf", "Hf", "Hf", "Hf", "Sb", "Hf", "Hf", "Hf", "Hf", "Hf", "Hf", "Hf", "Hf", "Hf", "Hf", "Hf", "Hf", "Hf", "Hf", "Hf", "Hf", "Hf", "Hf", "Hf", "Hf", "Hf", "Hf", "Hf", "Hf", "Hf", "Hf", "Hf", "Hf", "Hf", "Hf", "Hf", "Hf", "Hf", "Hf", "Hf", "Hf", "Hf", "Hf", "Hf", "Hf", "Hf", "Hf"], "cartesian_positions_angstrom": [[-12.6, 0.843, -17.096], [-15.518, 6.111, -17.112], [-0.996, 5.1, -17.038], [-6.775, 2.882, -16.988], [-3.829, 3.905, -16.99], [-9.711, 1.892, -16.889], [-14.779, 3.072, -16.799], [-3.237, 0.844, -16.712], [-0.333, 2.1, -16.736], [-6.049, 6.079, -16.694], [-9.026, 5.077, -16.598], [-11.843, 3.976, -16.605], [-13.684, 5.365, -14.659], [-4.893, 2.175, -14.579], [-7.8, 0.831, -14.472], [-16.672, 4.448, -14.682], [-2.037, 3.524, -14.411], [-10.767, 0.336, -14.339], [-13.033, 2.263, -14.409], [-15.938, 1.353, -14.389], [-1.545, 0.383, -14.272], [-7.144, 3.994, -14.078], [-9.996, 3.46, -14.08], [-4.467, 5.337, -14.233], [-11.939, 4.782, -12.39], [-14.893, 3.502, -12.568], [-3.235, 1.7, -12.216], [-8.977, 5.964, -12.161], [-17.045, 6.151, -12.254], [-6.564, 1.515, -12.106], [-0.292, 2.669, -11.944], [-14.3, 0.444, -11.868], [-11.483, 1.757, -11.837], [-2.124, 5.022, -11.723], [-4.451, 4.7, -9.962], [-6.493, 2.939, -9.994], [-2.406, 2.875, -9.87], [-8.648, 4.624, -9.856], [-17.053, 4.846, -9.941], [-15.074, 2.775, -9.928], [-13.111, 4.707, -9.724], [-10.887, 3.222, -9.676], [-4.412, 6.096, -7.678], [-6.528, 1.572, -7.666], [-8.664, 6.148, -7.649], [-15.276, 1.537, -7.573], [-2.223, 1.489, -7.624], [-10.856, 1.537, -7.612], [-0.012, 6.169, -7.604], [-13.06, 0.082, -7.546], [-13.075, 4.62, -5.448], [-15.254, 3.076, -5.448], [-8.716, 4.62, -5.448], [-10.896, 3.076, -5.448], [-4.358, 4.62, -5.448], [-6.537, 3.076, -5.448], [0.0, 4.62, -5.448], [-2.179, 3.076, -5.448], [-13.075, 0.0, -3.269], [-15.254, 1.532, -3.269], [-8.716, 0.0, -3.269], [-10.896, 1.532, -3.269], [-4.358, 0.0, -3.269], [-6.537, 1.532, -3.269], [0.0, 0.0, -3.269], [-2.179, 1.532, -3.269], [-13.075, 4.62, -1.09], [-15.254, 3.076, -1.09], [-8.716, 4.62, -1.09], [-10.896, 3.076, -1.09], [-4.358, 4.62, -1.09], [-6.537, 3.076, -1.09], [0.0, 4.62, -1.09], [-2.179, 3.076, -1.09], [-13.075, 0.0, 1.09], [-15.254, 1.532, 1.09], [-8.716, 0.0, 1.09], [-10.896, 1.532, 1.09], [-4.358, 0.0, 1.09], [-6.537, 1.532, 1.09], [0.0, 0.0, 1.09], [-2.179, 1.532, 1.09], [-13.075, 4.62, 3.269], [-15.254, 3.076, 3.269], [-8.716, 4.62, 3.269], [-10.896, 3.076, 3.269], [-4.358, 4.62, 3.269], [-6.537, 3.076, 3.269], [0.0, 4.62, 3.269], [-2.179, 3.076, 3.269], [-13.075, 0.0, 5.448], [-15.254, 1.532, 5.448], [-8.716, 0.0, 5.448], [-10.896, 1.532, 5.448], [-4.358, 0.0, 5.448], [-6.537, 1.532, 5.448], [0.0, 0.0, 5.448], [-2.179, 1.532, 5.448], [-13.079, 4.6, 7.57], [-10.872, 3.11, 7.593], [-0.032, 4.609, 7.6], [-15.271, 3.099, 7.597], [-8.679, 4.618, 7.638], [-4.368, 4.623, 7.653], [-2.215, 3.062, 7.654], [-6.515, 3.022, 7.685], [-13.073, 0.046, 9.658], [-0.052, 0.082, 9.683], [-10.918, 1.544, 9.737], [-15.274, 1.524, 9.741], [-8.757, 0.024, 9.801], [-2.207, 1.575, 9.894], [-6.496, 1.459, 9.905], [-4.294, 6.058, 9.909], [-15.244, 3.194, 11.796], [0.024, 4.752, 11.841], [-13.054, 4.666, 11.817], [-11.008, 2.947, 11.986], [-8.834, 4.544, 11.9], [-6.576, 3.119, 12.007], [-4.196, 4.432, 12.08], [-1.901, 2.904, 12.246], [-11.864, 1.294, 13.998], [-14.524, 5.876, 14.083], [-3.802, 0.178, 14.242], [-7.419, 2.119, 14.311], [-17.482, 5.655, 14.325], [-0.892, 1.926, 14.385], [-15.328, 2.645, 14.428], [-9.254, 5.229, 14.428], [-12.248, 4.002, 14.662], [-6.477, 5.509, 14.821], [-5.217, 1.792, 16.351], [-11.11, 5.853, 16.344], [-16.317, 0.656, 16.486], [-17.014, 3.833, 16.47], [-10.55, 2.753, 16.608], [-2.504, 2.942, 16.426], [-1.833, 6.091, 16.547], [-13.468, 1.7, 16.639], [-8.33, 0.656, 16.565], [-14.025, 4.794, 16.669], [-7.582, 3.848, 16.782], [-4.693, 4.877, 16.86], [-3.555, 1.13, 18.794], [-12.28, 4.015, 18.868], [-6.502, 0.076, 18.834], [-9.395, 5.162, 18.921], [-15.223, 3.027, 18.878], [-0.657, 2.083, 18.844], [-11.613, 1.038, 19.068], [-17.338, 5.276, 19.159], [-5.82, 3.172, 19.18], [-8.763, 2.155, 19.207], [-2.793, 4.299, 19.168], [-14.474, 0.107, 19.273], [-10.535, 3.353, 21.37], [-7.638, 4.379, 21.31], [-13.388, 2.325, 21.337], [-16.311, 1.322, 21.315], [-1.799, 0.336, 21.31], [-4.722, 5.44, 21.238], [-9.803, 0.403, 21.709], [-6.902, 1.387, 21.653], [-12.656, 5.508, 21.686], [-15.569, 4.482, 21.666], [-1.048, 3.485, 21.624], [-3.973, 2.455, 21.611], [-11.617, 1.576, 23.863], [-8.706, 2.599, 23.805], [-14.507, 0.569, 23.798], [-0.001, 5.707, 23.726], [-2.922, 4.722, 23.72], [-5.823, 3.662, 23.725], [-10.892, 4.768, 24.18], [-7.998, 5.779, 24.096], [-13.767, 3.724, 24.132], [-16.701, 2.702, 24.092], [-2.184, 1.725, 24.103], [-5.072, 0.662, 24.073]]}}, {"contact_face": "(10-11)", "contact_strains_percent": [3.7, -6.4], "area_angstrom2": 107.2, "formula": "Al25Ga30Hf70Sb52", "electron_barrier_eV": 0.55, "hole_barrier_eV": 0.3, "interface_energy_J_per_m2": 0.22, "rough_electron_barriers_at_the_semiconductors_upper_and_lower_faces_from_the_field_in_its_middle_eV": [0.89, 0.21], "k_mesh": [4, 2, 1], "largest_force_eV_per_angstrom": 0.094, "relaxation_settled": true, "thickest_mixed_layer_angstrom": 3.3, "contact_atoms": 70, "contact_atoms_over_3.6_angstrom_from_the_semiconductors": 32, "structure_from_the_learned_potential": {"lattice_angstrom": [[0.0, 6.152, 0.0], [-17.433, 0.0, 0.0], [4.464, -1.862, 42.756]], "species": ["Hf", "Hf", "Hf", "Hf", "Hf", "Hf", "Hf", "Hf", "Hf", "Hf", "Hf", "Hf", "Hf", "Hf", "Ga", "Hf", "Hf", "Hf", "Hf", "Sb", "Hf", "Hf", "Hf", "Hf", "Ga", "Ga", "Al", "Sb", "Ga", "Sb", "Sb", "Hf", "Ga", "Al", "Sb", "Sb", "Al", "Sb", "Al", "Sb", "Al", "Sb", "Ga", "Sb", "Ga", "Ga", "Sb", "Sb", "Ga", "Sb", "Al", "Sb", "Al", "Sb", "Al", "Sb", "Al", "Ga", "Sb", "Ga", "Sb", "Ga", "Sb", "Ga", "Sb", "Sb", "Al", "Sb", "Al", "Sb", "Al", "Sb", "Al", "Ga", "Sb", "Ga", "Sb", "Ga", "Sb", "Ga", "Sb", "Sb", "Al", "Sb", "Al", "Sb", "Al", "Sb", "Al", "Ga", "Sb", "Ga", "Sb", "Ga", "Sb", "Ga", "Sb", "Sb", "Al", "Sb", "Sb", "Al", "Al", "Sb", "Al", "Sb", "Ga", "Ga", "Sb", "Ga", "Ga", "Sb", "Sb", "Al", "Sb", "Al", "Al", "Sb", "Sb", "Hf", "Al", "Ga", "Ga", "Sb", "Sb", "Hf", "Sb", "Ga", "Sb", "Hf", "Hf", "Hf", "Hf", "Hf", "Hf", "Hf", "Hf", "Hf", "Sb", "Ga", "Ga", "Hf", "Hf", "Hf", "Hf", "Hf", "Hf", "Hf", "Hf", "Hf", "Hf", "Hf", "Hf", "Hf", "Hf", "Hf", "Hf", "Hf", "Hf", "Hf", "Hf", "Hf", "Hf", "Hf", "Hf", "Hf", "Hf", "Hf", "Hf", "Hf", "Hf", "Hf", "Hf", "Hf", "Hf", "Hf", "Hf"], "cartesian_positions_angstrom": [[-3.749, 2.361, -16.958], [-9.448, 1.357, -16.953], [-9.458, 4.448, -16.939], [-3.719, 5.422, -16.901], [-15.393, 0.164, -16.771], [-15.296, 3.223, -16.722], [-1.086, 0.696, -16.689], [-0.859, 3.836, -16.566], [-6.735, 2.674, -16.635], [-12.531, 4.698, -16.536], [-12.549, 1.634, -16.523], [-6.716, 5.808, -16.562], [-10.79, 6.154, -14.55], [-10.632, 3.041, -14.486], [-7.969, 4.266, -14.464], [-4.792, 0.83, -14.459], [-16.86, 1.616, -14.401], [-16.407, 4.698, -14.308], [-5.08, 3.969, -14.368], [-2.316, 2.62, -14.291], [-13.696, 3.299, -14.095], [-7.98, 1.284, -14.169], [-1.949, 5.676, -14.113], [-13.894, 0.219, -14.064], [-9.342, 5.223, -12.486], [-12.059, 4.874, -12.352], [-3.907, 5.46, -12.18], [-11.745, 1.689, -12.18], [-17.346, 6.156, -12.067], [-5.992, 1.929, -12.072], [-15.475, 2.147, -12.046], [-6.681, 5.076, -11.982], [-2.167, 1.28, -11.82], [-2.216, 3.053, -10.005], [-8.782, 4.462, -9.885], [-0.041, 4.721, -9.825], [-11.019, 2.854, -9.836], [-12.979, 4.636, -9.797], [-6.468, 3.02, -9.712], [-4.389, 4.685, -9.685], [-15.243, 3.252, -9.676], [-2.15, 1.654, -7.685], [-8.737, 6.062, -7.673], [-15.256, 1.54, -7.639], [-13.055, 0.025, -7.613], [-0.04, 0.042, -7.608], [-10.858, 1.481, -7.598], [-6.564, 1.466, -7.599], [-4.284, 0.096, -7.548], [-13.075, 4.62, -5.448], [-15.254, 3.076, -5.448], [-8.716, 4.62, -5.448], [-10.896, 3.076, -5.448], [-4.358, 4.62, -5.448], [-6.537, 3.076, -5.448], [0.0, 4.62, -5.448], [-2.179, 3.076, -5.448], [-13.075, 0.0, -3.269], [-15.254, 1.532, -3.269], [-8.716, 0.0, -3.269], [-10.896, 1.532, -3.269], [-4.358, 0.0, -3.269], [-6.537, 1.532, -3.269], [0.0, 0.0, -3.269], [-2.179, 1.532, -3.269], [-13.075, 4.62, -1.09], [-15.254, 3.076, -1.09], [-8.716, 4.62, -1.09], [-10.896, 3.076, -1.09], [-4.358, 4.62, -1.09], [-6.537, 3.076, -1.09], [0.0, 4.62, -1.09], [-2.179, 3.076, -1.09], [-13.075, 0.0, 1.09], [-15.254, 1.532, 1.09], [-8.716, 0.0, 1.09], [-10.896, 1.532, 1.09], [-4.358, 0.0, 1.09], [-6.537, 1.532, 1.09], [0.0, 0.0, 1.09], [-2.179, 1.532, 1.09], [-13.075, 4.62, 3.269], [-15.254, 3.076, 3.269], [-8.716, 4.62, 3.269], [-10.896, 3.076, 3.269], [-4.358, 4.62, 3.269], [-6.537, 3.076, 3.269], [0.0, 4.62, 3.269], [-2.179, 3.076, 3.269], [-13.075, 0.0, 5.448], [-15.254, 1.532, 5.448], [-8.716, 0.0, 5.448], [-10.896, 1.532, 5.448], [-4.358, 0.0, 5.448], [-6.537, 1.532, 5.448], [0.0, 0.0, 5.448], [-2.179, 1.532, 5.448], [-4.384, 4.552, 7.55], [-15.282, 3.17, 7.549], [-0.104, 4.598, 7.595], [-13.018, 4.599, 7.597], [-2.265, 2.986, 7.653], [-6.544, 3.007, 7.686], [-8.682, 4.689, 7.694], [-10.822, 3.038, 7.751], [-15.254, 1.443, 9.556], [-0.106, 0.097, 9.68], [-12.884, 0.144, 9.646], [-2.384, 1.489, 9.895], [-8.682, 0.183, 9.926], [-4.344, 5.69, 9.941], [-6.286, 1.469, 9.93], [-10.86, 1.773, 10.193], [-5.622, 3.689, 11.41], [-8.421, 4.1, 11.411], [-15.522, 3.15, 11.49], [-2.887, 3.624, 11.54], [-0.327, 4.599, 11.739], [-13.355, 4.699, 11.718], [-11.897, 2.825, 13.554], [-9.594, 4.717, 13.733], [-6.828, 4.122, 13.788], [-4.11, 3.367, 13.769], [-9.463, 1.311, 13.817], [-14.755, 1.993, 13.773], [-15.74, 5.208, 13.777], [-4.965, 0.226, 14.225], [-12.909, 5.412, 14.202], [-0.978, 0.415, 14.356], [-7.759, 0.019, 15.766], [-8.63, 3.12, 16.038], [-16.934, 2.331, 15.879], [-10.979, 5.756, 15.993], [-5.623, 3.088, 16.1], [-2.625, 4.954, 16.044], [-14.307, 3.762, 16.174], [-2.788, 1.963, 16.21], [-14.119, 0.574, 16.303], [-11.549, 2.758, 16.424], [-16.863, 5.194, 16.311], [-5.186, 5.999, 16.85], [-7.058, 4.612, 18.366], [-7.038, 1.612, 18.346], [-0.946, 3.583, 18.272], [-0.917, 0.57, 18.237], [-12.575, 4.827, 18.523], [-12.62, 1.631, 18.768], [-3.958, 3.877, 18.572], [-15.6, 2.076, 18.658], [-9.666, 6.143, 18.763], [-15.564, 5.143, 18.795], [-9.829, 3.099, 18.92], [-3.867, 0.896, 18.904], [-13.956, 3.354, 20.964], [-13.956, 0.288, 21.057], [-2.301, 5.333, 20.838], [-8.208, 4.432, 21.108], [-2.28, 2.316, 20.904], [-8.192, 1.348, 21.075], [-17.015, 3.676, 21.15], [-17.008, 0.613, 21.147], [-5.447, 5.731, 21.124], [-11.198, 4.708, 21.273], [-5.419, 2.68, 21.095], [-11.179, 1.597, 21.335], [-15.359, 4.993, 23.366], [-15.298, 1.912, 23.443], [-3.678, 0.904, 23.293], [-9.524, 6.003, 23.519], [-3.673, 3.97, 23.352], [-9.514, 2.932, 23.512], [-0.985, 5.334, 23.62], [-0.94, 2.251, 23.645], [-6.732, 1.207, 23.667], [-12.569, 6.328, 23.776], [-6.724, 4.27, 23.686], [-12.582, 3.256, 23.698]]}, "structure_relaxed_in_r2scan": {"lattice_angstrom": [[0.0, 6.152, 0.0], [-17.433, 0.0, 0.0], [4.665, -1.759, 42.739]], "species": ["Hf", "Hf", "Hf", "Hf", "Hf", "Hf", "Hf", "Hf", "Hf", "Hf", "Hf", "Hf", "Hf", "Hf", "Ga", "Hf", "Hf", "Hf", "Hf", "Sb", "Hf", "Hf", "Hf", "Hf", "Ga", "Ga", "Al", "Sb", "Ga", "Sb", "Sb", "Hf", "Ga", "Al", "Sb", "Sb", "Al", "Sb", "Al", "Sb", "Al", "Sb", "Ga", "Sb", "Ga", "Ga", "Sb", "Sb", "Ga", "Sb", "Al", "Sb", "Al", "Sb", "Al", "Sb", "Al", "Ga", "Sb", "Ga", "Sb", "Ga", "Sb", "Ga", "Sb", "Sb", "Al", "Sb", "Al", "Sb", "Al", "Sb", "Al", "Ga", "Sb", "Ga", "Sb", "Ga", "Sb", "Ga", "Sb", "Sb", "Al", "Sb", "Al", "Sb", "Al", "Sb", "Al", "Ga", "Sb", "Ga", "Sb", "Ga", "Sb", "Ga", "Sb", "Sb", "Al", "Sb", "Sb", "Al", "Al", "Sb", "Al", "Sb", "Ga", "Ga", "Sb", "Ga", "Ga", "Sb", "Sb", "Al", "Sb", "Al", "Al", "Sb", "Sb", "Hf", "Al", "Ga", "Ga", "Sb", "Sb", "Hf", "Sb", "Ga", "Sb", "Hf", "Hf", "Hf", "Hf", "Hf", "Hf", "Hf", "Hf", "Hf", "Sb", "Ga", "Ga", "Hf", "Hf", "Hf", "Hf", "Hf", "Hf", "Hf", "Hf", "Hf", "Hf", "Hf", "Hf", "Hf", "Hf", "Hf", "Hf", "Hf", "Hf", "Hf", "Hf", "Hf", "Hf", "Hf", "Hf", "Hf", "Hf", "Hf", "Hf", "Hf", "Hf", "Hf", "Hf", "Hf", "Hf", "Hf", "Hf"], "cartesian_positions_angstrom": [[-3.798, 2.385, -16.959], [-9.48, 1.331, -17.01], [-9.499, 4.418, -16.974], [-3.774, 5.437, -16.92], [-15.357, 0.059, -16.81], [-15.368, 3.118, -16.762], [-1.178, 0.755, -16.704], [-0.968, 3.87, -16.572], [-6.786, 2.652, -16.636], [-12.562, 4.636, -16.578], [-12.569, 1.575, -16.532], [-6.768, 5.776, -16.496], [-10.784, 6.062, -14.555], [-10.661, 2.956, -14.48], [-8.043, 4.192, -14.443], [-4.777, 0.842, -14.419], [-16.896, 1.532, -14.414], [-16.404, 4.609, -14.361], [-5.139, 3.945, -14.336], [-2.327, 2.624, -14.28], [-13.736, 3.309, -14.181], [-7.999, 1.27, -14.175], [-1.951, 5.685, -14.119], [-13.924, 0.272, -14.068], [-9.404, 5.195, -12.405], [-12.153, 4.875, -12.329], [-3.86, 5.41, -12.189], [-11.873, 1.685, -12.164], [-17.258, 6.095, -12.089], [-6.043, 1.957, -12.093], [-15.622, 2.368, -12.115], [-6.657, 5.079, -12.034], [-2.126, 1.237, -11.862], [-2.188, 3.001, -10.036], [-8.791, 4.461, -9.867], [-0.047, 4.73, -9.81], [-11.014, 2.845, -9.821], [-12.971, 4.616, -9.758], [-6.502, 3.017, -9.718], [-4.38, 4.646, -9.708], [-15.252, 3.248, -9.668], [-2.157, 1.635, -7.682], [-8.732, 6.066, -7.662], [-15.257, 1.528, -7.636], [-13.051, 0.018, -7.602], [-0.043, 0.038, -7.598], [-10.859, 1.469, -7.59], [-6.558, 1.464, -7.598], [-4.292, 0.073, -7.565], [-13.075, 4.62, -5.448], [-15.254, 3.076, -5.448], [-8.716, 4.62, -5.448], [-10.896, 3.076, -5.448], [-4.358, 4.62, -5.448], [-6.537, 3.076, -5.448], [0.0, 4.62, -5.448], [-2.179, 3.076, -5.448], [-13.075, 0.0, -3.269], [-15.254, 1.532, -3.269], [-8.716, 0.0, -3.269], [-10.896, 1.532, -3.269], [-4.358, 0.0, -3.269], [-6.537, 1.532, -3.269], [0.0, 0.0, -3.269], [-2.179, 1.532, -3.269], [-13.075, 4.62, -1.09], [-15.254, 3.076, -1.09], [-8.716, 4.62, -1.09], [-10.896, 3.076, -1.09], [-4.358, 4.62, -1.09], [-6.537, 3.076, -1.09], [0.0, 4.62, -1.09], [-2.179, 3.076, -1.09], [-13.075, 0.0, 1.09], [-15.254, 1.532, 1.09], [-8.716, 0.0, 1.09], [-10.896, 1.532, 1.09], [-4.358, 0.0, 1.09], [-6.537, 1.532, 1.09], [0.0, 0.0, 1.09], [-2.179, 1.532, 1.09], [-13.075, 4.62, 3.269], [-15.254, 3.076, 3.269], [-8.716, 4.62, 3.269], [-10.896, 3.076, 3.269], [-4.358, 4.62, 3.269], [-6.537, 3.076, 3.269], [0.0, 4.62, 3.269], [-2.179, 3.076, 3.269], [-13.075, 0.0, 5.448], [-15.254, 1.532, 5.448], [-8.716, 0.0, 5.448], [-10.896, 1.532, 5.448], [-4.358, 0.0, 5.448], [-6.537, 1.532, 5.448], [0.0, 0.0, 5.448], [-2.179, 1.532, 5.448], [-4.406, 4.583, 7.547], [-15.287, 3.12, 7.576], [-0.103, 4.54, 7.563], [-13.035, 4.59, 7.591], [-2.299, 2.982, 7.665], [-6.591, 3.085, 7.63], [-8.722, 4.76, 7.722], [-10.829, 3.06, 7.761], [-15.311, 1.349, 9.553], [-0.166, -0.068, 9.697], [-12.908, 0.168, 9.611], [-2.426, 1.326, 9.815], [-8.67, 0.267, 10.003], [-4.569, 5.778, 9.92], [-6.328, 1.654, 9.899], [-10.917, 1.819, 10.232], [-5.394, 3.818, 11.402], [-8.374, 4.142, 11.438], [-15.49, 3.122, 11.432], [-2.266, 2.653, 12.139], [-0.276, 4.438, 11.808], [-13.382, 4.729, 11.68], [-11.83, 2.864, 13.459], [-9.557, 4.709, 13.788], [-6.778, 4.132, 13.774], [-4.125, 3.424, 13.765], [-9.441, 1.323, 13.853], [-14.737, 2.215, 13.822], [-15.873, 5.557, 13.784], [-4.922, 0.326, 14.177], [-12.959, 5.498, 14.145], [-1.108, 0.921, 13.878], [-7.686, -0.02, 15.778], [-8.56, 3.099, 16.097], [-16.936, 2.205, 15.944], [-11.04, 5.888, 16.003], [-5.552, 3.05, 16.116], [-2.404, 5.318, 15.966], [-14.334, 3.87, 16.191], [-2.583, 2.242, 16.166], [-14.197, 0.662, 16.24], [-11.564, 2.858, 16.394], [-16.836, 5.355, 16.328], [-5.099, 5.98, 16.778], [-6.95, 4.586, 18.34], [-6.99, 1.587, 18.304], [-0.777, 3.77, 18.273], [-0.852, 0.726, 18.349], [-12.526, 4.786, 18.593], [-12.509, 1.582, 18.758], [-3.787, 4.02, 18.52], [-15.523, 2.149, 18.76], [-9.546, 6.11, 18.684], [-15.487, 5.24, 18.84], [-9.782, 3.082, 18.902], [-3.819, 1.02, 18.803], [-13.838, 3.383, 20.979], [-13.836, 0.335, 21.044], [-2.242, 5.448, 20.79], [-8.101, 4.44, 21.038], [-2.223, 2.423, 20.832], [-8.091, 1.344, 21.004], [-16.92, 3.731, 21.201], [-16.898, 0.661, 21.226], [-5.325, 5.772, 21.143], [-11.124, 4.783, 21.313], [-5.317, 2.737, 21.124], [-11.123, 1.663, 21.39], [-15.207, 5.035, 23.318], [-15.173, 1.977, 23.384], [-3.577, 0.99, 23.239], [-9.359, 6.017, 23.474], [-3.553, 4.043, 23.296], [-9.371, 2.945, 23.458], [-0.865, 5.404, 23.639], [-0.833, 2.332, 23.669], [-6.617, 1.277, 23.675], [-12.436, 6.375, 23.767], [-6.608, 4.336, 23.702], [-12.438, 3.307, 23.728]]}}], "notes_on_the_results": {"notes": ["at hole barriers under −0.03 eV the Fermi level is inside r²SCAN's own valence band, whose holes may hold the barrier up", "in all of its cells the two crystals have mixed, so the interface isn't abrupt: the barrier there is that of the mixed layer found, and not of the contact's own crystal and face, and the interface energy includes the heat of that reaction, as far as this thin cell and short search let it go", "the search could add or remove atoms at the chemical potentials given, as if from a reservoir, and the interface energy includes what that gained; had the two crystals been their only source, with pure elements left over or the alloy's proportions shifted, the same cells would give 0.22 J/m², or less if those elements reacted in turn"]}, "run_times": ["structure search with the learned potential PET-MAD, 4 runs (177 to 182 atoms): 813 to 896 s each on 16 vCPUs (AMD EPYC).", "r²SCAN relaxation in our DFT code, 4 runs (177 to 182 atoms): 265 to 1,010 s each on 60 vCPUs (AMD EPYC, Intel Xeon).", "r²SCAN single point in our DFT code (178 atoms): 1,558 s on 60 vCPUs (Intel Xeon).", "r²SCAN single point in our DFT code, 3 runs (177 to 182 atoms): 177 to 534 s each on 60 vCPUs (Intel Xeon)."]}